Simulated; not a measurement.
{"formula": "Rb2NaLiTe2", "space_group": "Ibam", "property": "refractive index and optical absorption", "method": {"name": "r²SCAN+rVV10 by independent particles, moved to HSE06's gap, without excitons, local fields, phonons or spin–orbit coupling", "program": "dft", "known_error": "In our tests on 54 crystals with direct gaps over 1.2 eV, it missed the refractive index measured below the gap by 3% on average, while Abbe numbers were about a quarter too high, and absorption near the edge was often only half the measured."}, "notes": ["If p, d or f levels of Te form a band edge, spin–orbit coupling mixes them, which can shrink the spread between polarisations.", "The onsets share the error of HSE06's gap. In our tests on 150 semiconductors to which it gave 1 to 4 eV, HSE06 missed the measured gap by 0.3 eV on average, and was up to about 1 eV too narrow in ionic ones.", "The remaining notes are on the crystal's structure and ground state.", "The gap in r²SCAN+rVV10 is typically 20 to 30% too narrow, by our tests.", "With spin–orbit coupling a gap in r²SCAN+rVV10 is usually too narrow, so it needn't be nearer the real one than the gap without."], "caution": "Some of these results are doubtful; see the notes after them.", "values": {"refractive_index_at_long_wavelengths": 2.06, "electronic_permittivity": 4.24, "refractive_index_at_589_nm": 2.19, "refractive_index_at_589_nm_by_polarisation": {"along a": 2.18, "along b": 2.19, "along c": 2.18}, "birefringence_at_long_wavelengths": 0.01, "birefringence_at_589_nm": 0.013, "abbe_number": 11, "onset_of_direct_absorption_at_1_per_μm_eV": 3.06, "onset_above_band_gap_eV": 0.08, "onset_of_direct_absorption_at_10_per_μm_eV": 3.83, "direct_absorption_at_589_nm_per_μm": 0, "efficiency_of_an_ideal_solar_cell_0.5_μm_thick_by_direct_absorption_percent": 3.8}, "structure": {"cell": {"a": 7.17, "b": 16.059, "c": 7.134}, "sites": [["Rb", "8j", 0.2463, 0.1697, 0], ["Na", "4a", 0, 0, 0.25], ["Li", "4b", 0.5, 0, 0.25], ["Te", "8j", 0.2314, 0.3997, 0]], "relaxed_in": "r²SCAN+rVV10", "starting_structure": "a calculated one from the Alexandria database"}, "ground_state": {"method": "r²SCAN+rVV10", "program": "dft", "energy_above_hull_meV_per_atom": 8, "magnetic_order": "none"}, "notes_on_the_results": {"notes": ["Every transition is moved up by 0.29 eV, which makes the least direct gap 3.02 eV, as in HSE06. The band gap in HSE06 is 2.98 eV, and without phonons nothing is absorbed between the two.", "The transition across r²SCAN+rVV10's least direct gap, at Γ, is allowed: its Kane energy 2|p|²/m is 5.12 eV, as a mean over polarisations (7.8 along a, 0.00 along b and 7.6 along c). That is summed over the 2 transitions within about 0.03 eV of the lowest.", "Some polarisation reaches 1 per μm at 3.04 eV, and at 3.22 eV all of them do, a spread of 0.18 eV. By axis, it is first reached at 3.04 eV along a, 3.22 eV along b and 3.04 eV along c.", "Up to 10 eV, the mean ε₂, smoothed by 0.1 eV, has peaks of 9.2 at 4.8 eV and 7.8 at 5.5 eV.", "Sunlight (AM1.5G) offers 2.0 mA/cm² above the band gap of 2.98 eV, of which a film 500 nm thick on a mirror, with no reflection at its front, absorbs 1.5. With only the radiative loss of a perfect absorber with that gap, a film's efficiency would be 3.8%.", "Spin–orbit coupling, which is left out, narrows the least direct gap by 0.27 eV, and may move the onsets by as much."]}, "run_times": {"this_property": ["HSE06 single point with band energies (12 atoms, 32 k-points, bands at 3 k-points): 15 s on 16 vCPUs (AMD EPYC).", "r²SCAN+rVV10 single point with independent-particle optics (12 atoms, 48 k-points, 133 bands, k·p interpolation between the k-points): 1.9 min on 4 vCPUs (Intel Xeon).", "r²SCAN+rVV10 single point with independent-particle optics (12 atoms, 48 k-points, 1 k-point for the optics, 29 empty bands): 54 s on 4 vCPUs (Intel Xeon).", "Together these used 15 vCPU-minutes."]}}